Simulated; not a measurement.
{"formula": "Mg3Cu8In", "space_group": "P3m1", "property": "orbital make-up of the electronic states", "method": {"name": "r²SCAN, with Löwdin's projections of the states", "program": "our DFT code", "known_error": "In our tests on 61 crystals, our DFT code and VASP agreed within 0.05 eV on a centre and 1 point on a share nine times in ten, but another choice of orbitals often changes a share by 10 to 60% of itself, and typically moves a centre by 0.1 eV, or by 0.3 for an early metal's d and 0.7 for a metal's p."}, "notes": ["Our DFT code projects the states on free atoms' orbitals, made orthogonal by Löwdin's method, and our own script averages over energy, so counts and shares are approximate.", "A shell's centre is the mean energy of the middle 80% of its filled states, over all its element's atoms, and its marks are the means around their 10% and 90% points. Its count includes its share of the bonds, so a formally empty shell has one too.", "Energies are from the Fermi level, and states are counted down to −12 eV, or −17 for In 5s and In 5p. A shell may have gaps between its marks, so its centre is a mean and needn't be a level. Weight in a distant band can pull a mark far out, and the centre too.", "Densities of states are of both spins, and are converged to about 5%, except beside narrow peaks and in dips. Those at the Fermi level are averaged over about 0.1 eV, so beside a steep edge they take in its tail.", "These states are calculated without spin–orbit coupling, which would split In 5p."], "caution": "Some of these results are doubtful; see the notes after them.", "values": {"filled_shells": {"Cu 3d": {"electrons_per_atom": 9.8, "centre_eV": -3.11, "lower_mark_eV": -4.3, "upper_mark_eV": -2.0}, "In 5s": {"electrons_per_atom": 1.4, "centre_eV": -6.05, "lower_mark_eV": -8.8, "upper_mark_eV": -1.3}, "In 5p": {"electrons_per_atom": 3.2, "centre_eV": -3.33, "lower_mark_eV": -6.6, "upper_mark_eV": -0.4}}, "states_at_the_fermi_level_per_eV_per_atom": 0.36, "mean_states_per_eV_per_atom_in_ranges_from_the_fermi_level": {"−1.5 to 0 eV": 0.4, "−0.3 to 0 eV": 0.37, "0 to 0.3 eV": 0.32, "0 to 1.5 eV": 0.25}, "shares_at_the_fermi_level_percent": {"In 5p": 19, "Cu 3d": 18, "In 5s": 2, "the rest": 61}, "states_at_the_fermi_level_per_eV_per_atom_of_its_element": {"Cu 3d": 0.1, "In 5s": 0.066, "In 5p": 0.83}}, "structure": {"cell": {"a": 4.94, "c": 8.01}, "sites": [["Mg", "1a", 0, 0, 0], ["Mg", "1a", 0, 0, 0.3775], ["Mg", "1b", "1/3", "2/3", 0.5012], ["Cu", "1c", "2/3", "1/3", 0.4356], ["Cu", "1c", "2/3", "1/3", 0.9392], ["Cu", "3d", 0.4975, 0.5025, 0.1893], ["Cu", "3d", 0.8355, 0.1645, 0.686], ["In", "1b", "1/3", "2/3", 0.8756]], "relaxed_in": "r²SCAN", "starting_structure": "a calculated one from the Alexandria database"}, "ground_state": {"method": "r²SCAN", "program": "our DFT code", "energy_above_hull_meV_per_atom": 3, "magnetic_order": "none"}, "notes_on_the_results": {"notes": ["Within 1.5 eV of the Fermi level the density of states, per eV and atom and averaged over about 0.1 eV, is highest (0.48) at the lower end of that range. Within 1.5 eV of the Fermi level it is lowest (0.19) at +1.10 eV.", "The rest of the states lies in shells that aren't named, such as most elements' outer s, or in no orbital, as between the atoms. At the Fermi level it is so large that the named shells are a poor description. Most metals' empty p shells aren't projected on, so their neighbours' counts and shares take in part of that weight."]}, "run_times": {"this_property": ["Our DFT code, r²SCAN single point with density of states (12 atoms, 320 k-points, 1,800-point k-mesh for the density of states): 27 s on 16 vCPUs (AMD EPYC)."]}}